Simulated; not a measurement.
{"material": "amorphous Nb₀.₈Zr₀.₂O₂.₄ on monolayer WSe₂", "family": "amorphous insulators on monolayer channels", "design": {"channel": "WSe2", "host": "Nb", "guest": "Zr", "share": 0.2, "nitrogen": 0}, "what": "one periodic stack of amorphous Nb₀.₈Zr₀.₂O₂.₄ and monolayer WSe₂, with two interfaces", "formula": "Nb28W12Zr7H8O88Se24", "method": "A stack is periodic, with one perfect trigonal prismatic sheet of 12 formula units between the two faces of a film of the insulator. The film was melted and quenched alone by the learned potential PET-MAD, with every mass set to 25 u, and four hydrogens on each face, which extra anions balance (two H₂O in an oxide). Restraints kept it within 21 Å, the anions apart, and each hydrogen on an anion near its face. That potential, with D3's dispersion, laid the sheet on the film and set the stack's height. Then r²SCAN+rVV10 relaxed its atoms for up to about eight steps at Γ, and r²SCAN at one other k-point lined up the sheet and the film's middle by the potentials at their atoms. The insulator's edges are medians over 6 cells of the glass alone, which PET-MAD quenched and r²SCAN relaxed. They are from PBE0 with 1/ε∞ of exact exchange, in one snapshot of PET-MAD's zero-point and 300 K vibrations. The sheet is cut from the 2H crystal, as r²SCAN+rVV10 relaxes that. Its edges are the free sheet's in HSE06, each moved as spin–orbit coupling moves r²SCAN's. The code is our DFT code, but for the crystal, the spin–orbit shifts and the glass's ε∞, which are VASP's.", "check_against_measurements": {"summary": "This method failed its check, against 20 barriers for holes by photoemission on MoS₂ and WS₂ of one or more layers. A change of insulator was 1.31 eV off (root mean square), where 0.5 was allowed and predicting no change gives 1.28. The values were 1.0 eV off, and the worst, one each of TiO₂ and ZnO, 2.5 eV. Three changes of channel on silica were 0.95 eV off, against 0.57. Six conduction edges by internal photoemission were from 0.4 eV too low to 1.4 eV too high. These figures are from before hydrogen was tethered to the anions in the melt. The channel's gap, which the barrier for electrons subtracts, is unchecked, as are the density, the permittivity and the bonds.", "properties": {}}, "caveats": ["The barriers rest on the dipoles of the film's faces, which the potential and the assumed amount of hydrogen set, and the standard errors leave that out. The potential feels no long-range field, and nothing keeps a film unpolarised. So a stack's barriers are for the film's middle, between faces whose own can differ by 2 eV. An insulator that is grown on a sheet may meet it quite differently, and its screening of the sheet's gap isn't included.", "A stack has a gap if r²SCAN gives it over 0.3 eV at its one k-point. The others are averaged in, and the mean is unsound if they are the majority.", "By our own rule, a cell is partly crystallised if its cations' strongest Bragg peak is over half a perfect crystal's. Glassy ones have 0.15 to 0.4 of it, and some lie between.", "The hybrid's gaps of these glasses can miss those of real films by about 2 eV either way. Silica's is 9.9 eV against a measured 8.9 (Afanas'ev and Stesmans, 2000).", "The quick quench leaves defects in some films, such as molecules of water, or silicon with under four anions."], "this_stack": {"electron_barrier_ev": -0.358, "hole_barrier_ev": 3.715, "r2scan_gap_at_one_k_point_ev": 1.0}, "mean_of_all_stacks": {"electron_barrier_ev": -0.336, "hole_barrier_ev": 3.692, "percent_with_a_gap": 93.75}, "partly_crystallised": false, "strongest_bragg_peak_of_the_cations": 0.275, "closest_pair_across_without_hydrogen": {"atoms": "Se–O", "angstrom": 3.18}, "hydrogens_on_no_anion": 0, "oxygens_with_two_or_more_hydrogens": 2, "quench_ps": 14.7, "structure_from_learned_potential": {"lattice_angstrom": [[11.424, 0.0, 0.0], [-5.712, 9.894, 0.0], [0.0, 0.0, 26.167]], "sites_fractional": [["W", 0.1613, 0.6618, 0.0616], ["Se", 0.8286, 0.3292, 0.998], ["Se", 0.8287, 0.3288, 0.1249], ["W", 0.3278, 0.9946, 0.0615], ["Se", 0.9945, 0.6616, 0.998], ["Se", 0.9948, 0.662, 0.1254], ["W", 0.1613, 0.1621, 0.061], ["Se", 0.8273, 0.828, 0.9978], ["Se", 0.8275, 0.8287, 0.1254], ["W", 0.3282, 0.495, 0.0614], ["Se", 0.9943, 0.1617, 0.9977], ["Se", 0.9954, 0.162, 0.1244], ["W", 0.494, 0.8278, 0.0613], ["Se", 0.1618, 0.4954, 0.998], ["Se", 0.1615, 0.4953, 0.1252], ["W", 0.4953, 0.3294, 0.0611], ["Se", 0.1598, 0.9934, 0.9985], ["Se", 0.1604, 0.995, 0.1243], ["W", 0.6613, 0.6618, 0.0616], ["Se", 0.3284, 0.3286, 0.9975], ["Se", 0.3278, 0.3279, 0.1249], ["W", 0.8278, 0.9947, 0.0615], ["Se", 0.4948, 0.6614, 0.9978], ["Se", 0.4942, 0.6618, 0.1252], ["W", 0.6621, 0.1624, 0.0612], ["Se", 0.3278, 0.8284, 0.9978], ["Se", 0.3277, 0.8285, 0.1249], ["W", 0.8283, 0.4958, 0.0616], ["Se", 0.4951, 0.1618, 0.998], ["Se", 0.4949, 0.1624, 0.1241], ["W", 0.9928, 0.8271, 0.0616], ["Se", 0.662, 0.4957, 0.9978], ["Se", 0.6613, 0.495, 0.1252], ["W", 0.9953, 0.3288, 0.0614], ["Se", 0.6613, 0.995, 0.998], ["Se", 0.6606, 0.9952, 0.1246], ["O", 0.4804, 0.0597, 0.31], ["O", 0.4439, 0.0729, 0.7041], ["O", 0.3295, 0.0111, 0.2154], ["Nb", 0.9164, 0.6014, 0.4045], ["O", 0.5208, 0.39, 0.7178], ["Zr", 0.8934, 0.8484, 0.7029], ["O", 0.2652, 0.1451, 0.2968], ["O", 0.7785, 0.1087, 0.5591], ["Nb", 0.5367, 0.7104, 0.7159], ["Nb", 0.8276, 0.0541, 0.2838], ["Zr", 0.2746, 0.1802, 0.8366], ["O", 0.903, 0.6466, 0.6935], ["O", 0.2278, 0.8566, 0.7552], ["Nb", 0.4887, 0.8803, 0.3423], ["Nb", 0.298, 0.7805, 0.5844], ["Nb", 0.5261, 0.4472, 0.7907], ["O", 0.4045, 0.9705, 0.4975], ["O", 0.8982, 0.7761, 0.6216], ["O", 0.6342, 0.0186, 0.4861], ["O", 0.753, 0.7709, 0.3504], ["O", 0.9851, 0.2627, 0.7488], ["O", 0.4877, 0.938, 0.5865], ["O", 0.3809, 0.2103, 0.3903], ["O", 0.5757, 0.8561, 0.4004], ["O", 0.4187, 0.6991, 0.3294], ["O", 0.2033, 0.5289, 0.8015], ["Nb", 0.4014, 0.0857, 0.4384], ["O", 0.7008, 0.7198, 0.6939], ["O", 0.2962, 0.3575, 0.7531], ["Nb", 0.8521, 0.1175, 0.7085], ["O", 0.9028, 0.7691, 0.772], ["Zr", 0.0324, 0.9857, 0.4475], ["O", 0.4166, 0.7576, 0.7521], ["O", 0.3265, 0.6992, 0.4239], ["Nb", 0.4568, 0.8453, 0.4653], ["O", 0.0905, 0.6632, 0.3874], ["O", 0.6083, 0.1622, 0.6261], ["O", 0.8101, 0.603, 0.5538], ["Nb", 0.7568, 0.954, 0.506], ["O", 0.7341, 0.588, 0.4371], ["O", 0.0998, 0.9257, 0.6778], ["O", 0.5406, 0.6137, 0.778], ["O", 0.6553, 0.2222, 0.2415], ["O", 0.1841, 0.3468, 0.6539], ["O", 0.7044, 0.5071, 0.8103], ["O", 0.909, 0.5269, 0.4693], ["O", 0.9079, 0.9459, 0.278], ["O", 0.0547, 0.9869, 0.8577], ["O", 0.7757, 0.4005, 0.7339], ["Nb", 0.0949, 0.2969, 0.4828], ["Nb", 0.348, 0.3582, 0.6752], ["O", 0.1288, 0.1938, 0.4276], ["O", 0.1342, 0.2509, 0.8419], ["O", 0.6802, 0.4273, 0.6385], ["O", 0.1237, 0.5306, 0.6963], ["O", 0.9553, 0.503, 0.6153], ["Zr", 0.6202, 0.2797, 0.693], ["Nb", 0.4083, 0.3208, 0.5467], ["O", 0.4292, 0.4068, 0.6094], ["O", 0.2267, 0.0316, 0.4598], ["O", 0.967, 0.0969, 0.5032], ["O", 0.6813, 0.1329, 0.3832], ["Nb", 0.2301, 0.2043, 0.3612], ["Zr", 0.5854, 0.13, 0.5418], ["O", 0.4584, 0.2214, 0.7951], ["O", 0.823, 0.9211, 0.5665], ["O", 0.6899, 0.1233, 0.7103], ["Nb", 0.1038, 0.6823, 0.3068], ["Nb", 0.1498, 0.3545, 0.786], ["O", 0.2569, 0.2987, 0.5133], ["O", 0.4158, 0.5689, 0.6801], ["O", 0.5955, 0.7797, 0.4892], ["O", 0.7256, 0.333, 0.5386], ["O", 0.2967, 0.8269, 0.3077], ["O", 0.6009, 0.8811, 0.6747], ["O", 0.0226, 0.6036, 0.7882], ["O", 0.5549, 0.2185, 0.469], ["O", 0.6394, 0.9488, 0.2969], ["O", 0.9215, 0.2007, 0.3312], ["O", 0.1895, 0.0782, 0.7706], ["Zr", 0.2193, 0.6783, 0.7503], ["O", 0.0657, 0.6041, 0.2479], ["Nb", 0.9351, 0.8389, 0.3324], ["O", 0.3228, 0.0966, 0.8916], ["O", 0.257, 0.3727, 0.3476], ["O", 0.8393, 0.1317, 0.2253], ["O", 0.4148, 0.9473, 0.4023], ["Nb", 0.9386, 0.1279, 0.5878], ["Nb", 0.8674, 0.5865, 0.765], ["O", 0.5532, 0.447, 0.5094], ["Nb", 0.3087, 0.5551, 0.3835], ["Nb", 0.8442, 0.5724, 0.6254], ["O", 0.055, 0.315, 0.5569], ["O", 0.2175, 0.5934, 0.5989], ["Nb", 0.0861, 0.4391, 0.6352], ["Nb", 0.7385, 0.4776, 0.5031], ["O", 0.3324, 0.8259, 0.6584], ["Zr", 0.6606, 0.7152, 0.419], ["O", 0.1684, 0.8336, 0.5772], ["O", 0.8403, 0.4227, 0.3728], ["O", 0.1535, 0.5331, 0.33], ["O", 0.3015, 0.1822, 0.6748], ["Nb", 0.8475, 0.2629, 0.3847], ["O", 0.8393, 0.9764, 0.7467], ["Nb", 0.0364, 0.898, 0.5778], ["O", 0.9247, 0.2504, 0.6429], ["O", 0.191, 0.4478, 0.4421], ["O", 0.9255, 0.2685, 0.4484], ["Nb", 0.5192, 0.9837, 0.6604], ["O", 0.8204, 0.9085, 0.4441], ["O", 0.4129, 0.3831, 0.8476], ["O", 0.1043, 0.864, 0.291], ["O", 0.4252, 0.1725, 0.5582], ["O", 0.9133, 0.6581, 0.3246], ["O", 0.0601, 0.0201, 0.3634], ["O", 0.3546, 0.7371, 0.5223], ["O", 0.9065, 0.0301, 0.6565], ["Nb", 0.2983, 0.9992, 0.2801], ["O", 0.0903, 0.0778, 0.5861], ["Nb", 0.2478, 0.0087, 0.7198], ["O", 0.9946, 0.8629, 0.5111], ["O", 0.4692, 0.5675, 0.4039], ["O", 0.9659, 0.802, 0.4052], ["H", 0.5588, 0.1264, 0.2894], ["H", 0.1528, 0.4816, 0.3007], ["H", 0.7251, 0.2022, 0.2303], ["H", 0.5904, 0.1911, 0.2139], ["H", 0.5118, 0.2012, 0.8182], ["H", 0.2598, 0.0207, 0.9118], ["H", 0.9952, 0.0238, 0.8546], ["H", 0.0223, 0.9174, 0.8312]]}, "structure_after_r2scan": {"lattice_angstrom": [[11.424, 0.0, 0.0], [-5.712, 9.894, 0.0], [0.0, 0.0, 26.167]], "sites_fractional": [["W", 0.1482, 0.6552, 0.0535], ["Se", 0.815, 0.3219, 0.9897], ["Se", 0.8158, 0.3226, 0.1175], ["W", 0.3152, 0.9883, 0.0539], ["Se", 0.9814, 0.6549, 0.9896], ["Se", 0.9814, 0.6552, 0.1174], ["W", 0.1482, 0.1552, 0.0533], ["Se", 0.8147, 0.8219, 0.9896], ["Se", 0.8147, 0.8216, 0.1174], ["W", 0.3146, 0.4883, 0.0532], ["Se", 0.9812, 0.155, 0.9896], ["Se", 0.9819, 0.1553, 0.1173], ["W", 0.4812, 0.8218, 0.0535], ["Se", 0.148, 0.4887, 0.9895], ["Se", 0.1483, 0.4885, 0.1174], ["W", 0.4817, 0.3224, 0.0533], ["Se", 0.1484, 0.9878, 0.99], ["Se", 0.1477, 0.9884, 0.1172], ["W", 0.6481, 0.6552, 0.0533], ["Se", 0.3147, 0.3216, 0.9893], ["Se", 0.3146, 0.3217, 0.1171], ["W", 0.8149, 0.9885, 0.0536], ["Se", 0.4813, 0.6553, 0.9895], ["Se", 0.4811, 0.6548, 0.1171], ["W", 0.6492, 0.1556, 0.0537], ["Se", 0.3148, 0.8219, 0.9897], ["Se", 0.3146, 0.8216, 0.1176], ["W", 0.8148, 0.4886, 0.0535], ["Se", 0.4827, 0.1553, 0.9901], ["Se", 0.4821, 0.1561, 0.117], ["W", 0.981, 0.8213, 0.0534], ["Se", 0.6483, 0.4887, 0.9894], ["Se", 0.6481, 0.4887, 0.1173], ["W", 0.9817, 0.322, 0.0535], ["Se", 0.6483, 0.9886, 0.9899], ["Se", 0.648, 0.9882, 0.1175], ["O", 0.4735, 0.0622, 0.3138], ["O", 0.4483, 0.05, 0.7164], ["O", 0.3223, 0.0085, 0.2181], ["Nb", 0.8901, 0.5974, 0.398], ["O", 0.5344, 0.4272, 0.7195], ["Zr", 0.9037, 0.8324, 0.7022], ["O", 0.2599, 0.1457, 0.2997], ["O", 0.7839, 0.0803, 0.5708], ["Nb", 0.5525, 0.709, 0.7167], ["Nb", 0.8189, 0.0694, 0.2924], ["Zr", 0.2701, 0.2073, 0.8312], ["O", 0.9082, 0.6221, 0.6909], ["O", 0.2232, 0.8504, 0.7577], ["Nb", 0.4763, 0.8737, 0.3446], ["Nb", 0.2909, 0.7651, 0.5872], ["Nb", 0.5521, 0.4673, 0.7939], ["O", 0.4445, 0.0206, 0.496], ["O", 0.8967, 0.7503, 0.6217], ["O", 0.6483, 0.0205, 0.497], ["O", 0.7528, 0.7764, 0.3525], ["O", 0.9843, 0.2582, 0.7532], ["O", 0.4756, 0.9252, 0.5957], ["O", 0.407, 0.2401, 0.3852], ["O", 0.5848, 0.873, 0.4041], ["O", 0.4229, 0.6987, 0.3319], ["O", 0.259, 0.5692, 0.7901], ["Nb", 0.435, 0.1252, 0.434], ["O", 0.7064, 0.7084, 0.6929], ["O", 0.287, 0.3429, 0.7566], ["Nb", 0.8648, 0.1049, 0.7131], ["O", 0.9116, 0.7496, 0.7689], ["Zr", 0.0447, 0.9904, 0.4481], ["O", 0.4571, 0.8073, 0.7387], ["O", 0.3353, 0.7128, 0.4241], ["Nb", 0.4721, 0.8755, 0.4658], ["O", 0.0672, 0.6545, 0.397], ["O", 0.6044, 0.1429, 0.6397], ["O", 0.8403, 0.5784, 0.5493], ["Nb", 0.7627, 0.9426, 0.5121], ["O", 0.7412, 0.5988, 0.4419], ["O", 0.1118, 0.9264, 0.6776], ["O", 0.5579, 0.6348, 0.7825], ["O", 0.6347, 0.2228, 0.2428], ["O", 0.1843, 0.3256, 0.6609], ["O", 0.7243, 0.5149, 0.8138], ["O", 0.8459, 0.4491, 0.4507], ["O", 0.9091, 0.9685, 0.285], ["O", 0.0542, 0.0363, 0.8577], ["O", 0.7524, 0.3793, 0.7363], ["Nb", 0.0981, 0.2947, 0.4863], ["Nb", 0.3581, 0.3646, 0.6768], ["O", 0.1384, 0.2014, 0.4315], ["O", 0.1526, 0.303, 0.8417], ["O", 0.6719, 0.4115, 0.6388], ["O", 0.1352, 0.5153, 0.6958], ["O", 0.949, 0.4691, 0.6188], ["Zr", 0.582, 0.2653, 0.7], ["Nb", 0.4264, 0.3233, 0.5455], ["O", 0.4191, 0.3979, 0.6098], ["O", 0.2519, 0.0486, 0.4481], ["O", 0.9775, 0.0956, 0.5077], ["O", 0.6554, 0.1838, 0.4081], ["Nb", 0.2401, 0.2148, 0.3635], ["Zr", 0.5878, 0.1222, 0.5591], ["O", 0.4791, 0.247, 0.784], ["O", 0.8474, 0.9031, 0.5667], ["O", 0.6938, 0.0785, 0.7173], ["Nb", 0.095, 0.6788, 0.3134], ["Nb", 0.1593, 0.3843, 0.7813], ["O", 0.2709, 0.2965, 0.5156], ["O", 0.4107, 0.5636, 0.6869], ["O", 0.5994, 0.7807, 0.4922], ["O", 0.7267, 0.3116, 0.5391], ["O", 0.2882, 0.8259, 0.3136], ["O", 0.611, 0.8595, 0.6639], ["O", 0.0337, 0.5785, 0.7791], ["O", 0.5376, 0.2808, 0.4754], ["O", 0.629, 0.9538, 0.3009], ["O", 0.8777, 0.1928, 0.3485], ["O", 0.192, 0.0771, 0.7708], ["Zr", 0.2448, 0.6955, 0.7385], ["O", 0.0616, 0.5997, 0.2557], ["Nb", 0.9385, 0.856, 0.3334], ["O", 0.3235, 0.108, 0.8758], ["O", 0.2551, 0.3776, 0.3507], ["O", 0.8417, 0.1603, 0.2369], ["O", 0.4204, 0.9562, 0.4054], ["Nb", 0.9543, 0.1152, 0.5928], ["Nb", 0.8766, 0.5669, 0.7621], ["O", 0.5801, 0.4843, 0.5265], ["Nb", 0.3098, 0.5595, 0.3908], ["Nb", 0.8393, 0.5465, 0.623], ["O", 0.0658, 0.3071, 0.5644], ["O", 0.2196, 0.5788, 0.5969], ["Nb", 0.0849, 0.4209, 0.6347], ["Nb", 0.7227, 0.4497, 0.5013], ["O", 0.3173, 0.8002, 0.6637], ["Zr", 0.6626, 0.7244, 0.4209], ["O", 0.1589, 0.8127, 0.5816], ["O", 0.8456, 0.4319, 0.3575], ["O", 0.1572, 0.5412, 0.3386], ["O", 0.3582, 0.1974, 0.6834], ["Nb", 0.8316, 0.2893, 0.3989], ["O", 0.8558, 0.9591, 0.748], ["Nb", 0.0282, 0.88, 0.5763], ["O", 0.9319, 0.2329, 0.6482], ["O", 0.2051, 0.4555, 0.4501], ["O", 0.9397, 0.278, 0.4554], ["Nb", 0.5203, 0.9547, 0.6716], ["O", 0.829, 0.912, 0.4486], ["O", 0.4339, 0.3956, 0.8477], ["O", 0.0979, 0.8633, 0.2954], ["O", 0.4417, 0.1774, 0.5691], ["O", 0.9038, 0.6615, 0.3259], ["O", 0.063, 0.0321, 0.3663], ["O", 0.3558, 0.7667, 0.5204], ["O", 0.9191, 0.0155, 0.6587], ["Nb", 0.2928, 0.9996, 0.2824], ["O", 0.1013, 0.0628, 0.588], ["Nb", 0.2552, 0.0077, 0.7223], ["O", 0.0218, 0.8626, 0.5075], ["O", 0.4736, 0.5724, 0.4074], ["O", 0.9661, 0.8105, 0.4041], ["H", 0.5458, 0.125, 0.2897], ["H", 0.1564, 0.4895, 0.3092], ["H", 0.7169, 0.2203, 0.2347], ["H", 0.5789, 0.1897, 0.2124], ["H", 0.5073, 0.206, 0.81], ["H", 0.2842, 0.0474, 0.9044], ["H", 0.9859, 0.0598, 0.8653], ["H", 0.0138, 0.959, 0.8347]]}, "definitions": "The barrier for holes is the channel's valence edge less the insulator's, and that for electrons is the insulator's conduction edge less the channel's. By our own rule, the glass's valence edge passes over one filled level for every 20 anions, which in oxides usually puts it 0.2 to 0.7 eV under the highest, and with nitrogen can put it further. Its conduction edge passes over up to as many empty levels that are spread over fewer than ten atoms.", "run_times": ["r²SCAN and HSE06 on the channel in our DFT code, 2 runs (3 to 12 atoms): 24 to 45 s each on 16 vCPUs (AMD EPYC, Intel Xeon).", "melt, quench and vibrations of the glass with PET-MAD, 6 runs (102 atoms): 2,192 to 2,818 s each on 4 vCPUs (AMD EPYC).", "r²SCAN relaxation of the glass in our DFT code, 6 runs (102 atoms): 332 to 921 s each on 16 vCPUs (AMD EPYC, Intel Xeon).", "levels of the glass in our DFT code, once with HSE06 and twice with dielectric-dependent PBE0, 6 runs (102 atoms): 300 to 539 s each on 16 vCPUs (AMD EPYC).", "melt and quench of the film with PET-MAD, 16 runs (131 atoms): 1,866 to 2,802 s each on 4 vCPUs (AMD EPYC).", "relaxation of the sheet on the film with PET-MAD and D3, 16 runs (167 atoms): 266 to 1,051 s each on 4 vCPUs (AMD EPYC).", "r²SCAN+rVV10 relaxation of the stack in our DFT code, 16 runs (167 atoms): 84 to 233 s each on 16 vCPUs (AMD EPYC, Intel Xeon)."]}